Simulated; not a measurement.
{"formula": "PbB2S4", "space_group": "P2_1/c", "property": "relaxed structure and formation energy", "method": {"name": "r²SCAN", "program": "dft", "known_error": "On compounds other than oxides and halides in our tests, it missed measured formation enthalpies by 0.06 eV per atom and volumes by 1.6% on average. Its competing phases and elements may have used any of our builds. Put on one zero, their energies agreed within 0.13 meV per atom in nine of ten, but about one magnetic run in fifty ended in another state."}, "notes": ["A learned potential took the relaxation's first steps, and DFT finished it. No distortion of lower symmetry was looked for, except any that an order of spins or orbitals brings, so the crystal may be unstable against one.", "The values with spin–orbit coupling rest on a further run, with no atom moved. All the others leave it out. In our tests on four compounds of Pb, formation energies lay 0.12 eV per atom below measured enthalpies on average without the coupling, and 0.03 below with it.", "The hull is built from a list of measured and predicted phases of these elements, in the same method. Most of those were relaxed by a learned potential and then loosely by DFT, which in a few left the potential's cell as it was.", "Without spin–orbit coupling, which lowers free atoms of Tl, Pb, Bi and Po, the cohesive energy is too high.", "A label such as B1 counts that element's sites, in the structure's order.", "The formation energy is relative to fcc Pb, α-rhombohedral B and orthorhombic S₈.", "The gap in r²SCAN is typically 20 to 30% too narrow, by our tests.", "With spin–orbit coupling a gap in r²SCAN is usually too narrow, so it needn't be nearer the real one than the gap without."], "values": {"formation_energy_eV_per_atom": -0.569, "energy_above_hull_meV_per_atom": 0, "cohesive_energy_eV_per_atom": 4.43, "band_gap_eV": 2.25, "gap_is_direct": true, "least_direct_gap_eV": 2.25, "density_g_per_cm3": 4.44, "volume_Å3_per_atom": 19.09, "magnetic_order": "none", "formation_energy_with_spin_orbit_eV_per_atom": -0.532, "band_gap_with_spin_orbit_eV": 1.98, "least_direct_gap_with_spin_orbit_eV": 1.98, "dimensions_of_bonding": 3, "is_polar": false, "nearest_neighbours_Å": {"B–S": 1.9, "Pb–S": 2.84}, "neighbours": {"Pb": "8 S at 2.84 to 3.42 Å [1 more S at 3.74 Å]", "B1 and B2": "4 S at 1.90 to 1.95 Å", "S1, S2 and S3": "2 B at 1.92 to 1.95 Å (84 to 108° apart) and 2 Pb at 2.91 to 3.35 Å", "S4": "2 B at 1.90 and 1.93 Å (111° apart) and 1 Pb at 2.84 Å"}, "shortest_distances_of_other_pairs_Å": {"Pb–B": 3.52}, "lowest_mixture_of_other_formulas": [{"formula": "Pb2B2S5", "space_group": "P4_12_12", "share_of_atoms": 0.643, "formation_energy_eV_per_atom": -0.604, "structure_is_from": "the Materials Project"}, {"formula": "B2S3", "space_group": "Cm", "share_of_atoms": 0.357, "formation_energy_eV_per_atom": -0.5, "structure_is_from": "our own calculations"}], "energy_above_that_mixture_meV_per_atom": -2}, "structure": {"cell": {"a": 6.543, "b": 14.305, "c": 6.1, "beta": 110.53}, "sites": [["Pb", "4e", 0.2063, 0.1073, 0.2733], ["B", "4e", 0.2751, 0.7284, 0.8229], ["B", "4e", 0.469, 0.5817, 0.5761], ["S", "4e", 0.0919, 0.7385, 0.009], ["S", "4e", 0.2696, 0.0057, 0.8587], ["S", "4e", 0.379, 0.6008, 0.8398], ["S", "4e", 0.4674, 0.1954, 0.0476]], "relaxed_in": "r²SCAN", "before_relaxation": {"source": "a guess, made by putting other elements into another crystal's structure, and relaxing or resizing it with learned potentials", "space_group": "P2_1/c", "cell": {"a": 6.554, "b": 14.271, "c": 6.106, "beta": 109.71}, "sites": [["Pb", "4e", 0.203, 0.1084, 0.2751], ["B", "4e", 0.2781, 0.7279, 0.8281], ["B", "4e", 0.4693, 0.5817, 0.5772], ["S", "4e", 0.0964, 0.7389, 0.017], ["S", "4e", 0.2704, 0.0056, 0.8631], ["S", "4e", 0.382, 0.6003, 0.8433], ["S", "4e", 0.4675, 0.1953, 0.0481]]}}, "notes_on_the_results": {"notes": ["Through its 8 S, Pb shares edges with 4 Pb and 4 B, and corners with 8 B. Through its 4 S, B1 shares edges with 2 Pb, and corners with 4 Pb and 4 B (B–S–B 107 to 111°). Through its 4 S, B2 shares edges with 2 Pb and 1 B, and corners with 4 Pb and 2 B (B–S–B 107 to 111°).", "Learned potentials relaxed some other structures of this formula and put them higher, and DFT didn't calculate them, so one may still be lower. The nearest is in space group Cccm, and is estimated to lie about 10 meV per atom higher.", "The relaxed crystal is itself among the listed phases, one built by analogy with a form of SrB₂S₄.", "No moments survive from a start with parallel spins.", "The band gap is direct, at the zone-boundary point k = (0.5, 0, 0). Here k is in the reciprocal axes of the conventional cell."]}, "run_times": {"relaxation_and_ground_state": ["The learned potential PET-MAD, first guess at the structure, which DFT may not use (28 atoms): 9 s on 4 vCPUs (Intel Xeon).", "r²SCAN single point (28 atoms, 20 k-points, spin-polarised): 20 s on 16 vCPUs (Intel Xeon).", "r²SCAN single point (28 atoms, 12 k-points): 12 s on 4 vCPUs (Intel Xeon).", "r²SCAN relaxation, 2 runs (28 atoms): 11 s (80 k-points, 2 steps) and 22 s (20 k-points, 8 steps) on 16 vCPUs (Intel Xeon).", "r²SCAN single point with band energies, 2 runs (28 atoms, 20 k-points): 18 s (bands at 26 k-points) and 19 s (bands at 55 k-points) on 16 vCPUs (Intel Xeon).", "r²SCAN+SOC single point with band energies, 2 runs (28 atoms, 12 k-points): 23 s (bands at 11 k-points) and 36 s (with a search for the band edges over many further k-points) on 16 vCPUs (Intel Xeon).", "Together these used 41 vCPU-minutes."]}}